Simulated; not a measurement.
{"formula": "YbPdGa2", "space_group": "Cmcm", "property": "electric field gradients and quadrupole couplings", "method": {"name": "r²SCAN", "program": "our DFT code", "known_error": "In our tests on 74 crystals, 83 quadrupole couplings of various elements lay typically 10% from the measured ones, and within 25% four times in five, though small ones can be far off."}, "notes": ["The gradients are for atoms at rest. Vzz is the tensor's principal value of largest size. A coupling is the size of eQVzz/h, for the isotope's tabulated quadrupole moment Q (Stone, IAEA, INDC(NDS)-0833, 2021).", "Spin–orbit coupling is left out, which can move the gradients at and beside Yb. In our tests it moved some heavy elements' by next to nothing, and Bi's in Bi₂Se₃ by over half.", "The gradient at Pd is what is left of large parts that cancel. In our repeats of gradients over 0.3 × 10²¹ V/m² that passed our other checks, our DFT code's and VASP's sizes differed by over a quarter at 3 of 36 sites of Pd and 12 of 55 of Pt.", "The remaining notes are on the crystal's structure and ground state.", "r²SCAN binds trivalent Yb too weakly, by about 0.6 eV for each Yb atom beyond its usual error, and divalent YbCl₂ by 0.4, in our tests against measurement. It also puts Yb's filled 4f levels too high, which narrows the gap of a compound of divalent Yb or closes it."], "caution": "Some of these results are doubtful; see the notes after them.", "values": {"sites": {"Yb": {"Vzz_1e21_V_per_m2": null}, "Pd": {"Vzz_1e21_V_per_m2": -5.7, "asymmetry": 0.58, "isotope": "105Pd", "quadrupole_coupling_size_MHz": 91.0, "highest_NQR_line_MHz": 25.8}, "Ga": {"Vzz_1e21_V_per_m2": 4.35, "asymmetry": 0.44, "Vzz_axis": "at 79° to its shortest bond (to Ga)", "isotope": "69Ga", "quadrupole_coupling_size_MHz": 18.0, "highest_NQR_line_MHz": 9.28}}}, "structure": {"cell": {"a": 4.387, "b": 9.977, "c": 6.702}, "sites": [["Yb", "4c", 0, 0.0849, 0.25], ["Pd", "4c", 0, 0.7962, 0.25], ["Ga", "8f", 0, 0.3695, 0.0562]], "relaxed_in": "r²SCAN", "starting_structure": "a calculated one from the Materials Project"}, "ground_state": {"method": "r²SCAN", "program": "our DFT code", "energy_above_hull_meV_per_atom": 0, "magnetic_order": "none"}, "notes_on_the_results": {"notes": ["In 10²¹ V/m², Vzz comes out as +8.29 (asymmetry 0.65) at Yb. That isn't given as a value, since the f shell may be partly filled, and this calculation can't be relied on for which of its orbitals are filled.", "By Löwdin's projections, Ga's p orbital along the axis of Vzz holds 0.67 electrons, and the two across it 0.76 each on average. These counts move charge from anions to cations, so they compare only between sites with like neighbours, and to about 0.03 electron. In our tests an imbalance of under 0.2 electron followed the gradient poorly.", "At Pd, a coarser mesh of k-points may change the gradient by up to a quarter, or by 0.04 × 10²¹ V/m² where it is small.", "The remaining notes are on the crystal's structure and ground state.", "Spin–orbit coupling takes the ground state's density of states at the Fermi level from 0.91 to 1.90 per eV per atom. So large a change may come from a sharp peak, and is then unreliable."]}, "run_times": {"this_property": ["Our DFT code, r²SCAN single point with electric field gradients, 2 runs (8 atoms): 27 s (1,350 k-points) and 52 s (2,880 k-points) on 16 vCPUs (AMD EPYC).", "Our DFT code, r²SCAN single point (8 atoms, 600 k-points): 56 s on 4 vCPUs (AMD EPYC).", "Together these used 25 vCPU-minutes."]}}